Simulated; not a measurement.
{"formula": "Ra2PoF2", "space_group": "I4/mmm", "property": "effective masses", "method": {"name": "r²SCAN+rVV10 without spin–orbit coupling or phonons, as the bare bands' conductivity masses, averaged over each edge's carriers at 300 K", "program": "The DFT code and BoltzTraP2 26.3.1", "known_error": "Without spin–orbit coupling, masses in compounds of Tl, Pb, Bi, Po or At can be far off, and in our tests on two lead chalcogenides were about four times the measured ones or more."}, "notes": ["A carrier's mass is the harmonic mean over directions.", "The distance to the next band is the least at one k-point, among the states within 0.1 eV of the edge.", "Spin–orbit coupling on its heavy atoms can change the masses markedly.", "Spin–orbit coupling splits a degenerate valence top, and can make the holes' density-of-states mass lighter.", "Values are capped at 50 mₑ. A heavier mass is only rough, and the interpolation's noise can make it far too light.", "The remaining notes are on the crystal's structure and ground state.", "Nearly all the compounds of Po and Ra from which the hull is built are copies of like elements' compounds, so a missing competing phase is likelier than usual.", "Without spin–orbit coupling, the gap in r²SCAN+rVV10 of a compound of Pb, Bi or Po can be far wider than the real one, as it is in PbTe and Bi₂Te₃.", "With spin–orbit coupling a gap in r²SCAN+rVV10 is usually too narrow, so it needn't be nearer the real one than the gap without."], "structure": {"cell": {"a": 4.546, "c": 14.313}, "sites": [["Ra", "4e", 0, 0, 0.3552], ["Po", "2a", 0, 0, 0], ["F", "4d", 0, 0.5, 0.25]], "relaxed_in": "r²SCAN+rVV10", "starting_structure": "a guess, made by putting other elements into another crystal's structure, with its cell estimated from like compounds, by learned potentials and a fit to DFT's volumes"}, "values": {"electron_mass_mₑ": 0.21, "electron_masses_by_direction_mₑ": {"in the ab plane": 0.2, "along c": 0.23}, "electron_density_of_states_mass_mₑ": 0.2, "effective_density_of_conduction_states_at_300_K_per_cm3": 2.3e+18, "conduction_bottom_at": "Γ", "distance_to_the_next_conduction_band_eV": 0.98, "hole_mass_mₑ": 0.76, "hole_masses_by_direction_mₑ": {"in the ab plane": 0.51, "along c": "over 50"}, "hole_density_of_states_mass_mₑ": 7.5, "effective_density_of_valence_states_at_300_K_per_cm3": 5.1e+20, "valence_top_at": "Γ", "distance_to_the_next_valence_band_eV": 0.0}, "ground_state": {"method": "r²SCAN+rVV10", "program": "dft", "energy_above_hull_meV_per_atom": 0, "magnetic_order": "none"}, "notes_on_the_results": {"notes": ["Holes, whose edge lies at Γ: 0.51 mₑ in the ab plane and 92 along c, with a harmonic mean of 0.76. Their density-of-states mass, with all bands and valleys, is 7.47 mₑ. Two bands meet at the edge, to within 5 meV."]}, "run_times": {"this_property": ["r²SCAN+rVV10 single point with band energies, 3 runs (5 atoms, 75 k-points): from 13 s (bands at 1 k-point) to 48 s (bands at 175 k-points) on 4 vCPUs (Intel Xeon), summing to 83 s.", "r²SCAN+rVV10 single point with band energies, 4 runs (5 atoms, 75 k-points): from 6 s (bands at 246 k-points) to 22 s (bands at 320 k-points) on 16 vCPUs, summing to 52 s.", "BoltzTraP2, band interpolation and Boltzmann transport (5 atoms, 3 bands, 694 irreducible k-points): 22 s on 4 vCPUs (Intel Xeon).", "Together these used 21 vCPU-minutes."]}}